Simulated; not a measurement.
{"formula": "TlAgRuF6", "space_group": "C2", "property": "Mössbauer parameters", "of": {"nucleus": "99Ru"}, "method": {"name": "r²SCAN", "program": "dft", "known_error": "In our tests its isomer shifts missed 11 measured ones by 0.06 mm/s on average, of a range of 1.9."}, "notes": ["The parameters are for atoms at rest. Velocities are for the γ ray of 89.4 keV. The coupling is eQVzz, for the excited level's tabulated quadrupole moment Q of +231 mb (Stone, IAEA, INDC(NDS)-0833, 2021).", "The hyperfine field rests on the calculated magnetic order, leaves out its orbital and dipolar parts, which can be as large, and isn't given as a value. In our tests on two oxides, with parallel spins, it was 0.9 and 2.9 times the measured one.", "The isomer shift is against Ru metal, from the density at the nucleus by a straight line that is fitted to the measured shifts of 11 sites. Four of those are complex ions, which we calculated in salts of our own choice. We haven't compared this nucleus's calculated couplings with measured ones.", "Spin–orbit coupling is left out, which can move the gradients at and beside Tl. In our tests it moved some heavy elements' by next to nothing, and Bi's in Bi₂Se₃ by over half.", "The gradients are those of the magnetic state, whose order, uneven filling of the orbitals or slight distortion can give a site a gradient or an asymmetry that the structure's symmetry forbids.", "The gradient at Ru depends on how its open d shell is filled, which spin–orbit coupling, left out here, can change. In our tests on four salts of Fe with nearly degenerate d orbitals, the splittings were mostly 1.6 to 3 times too large.", "The remaining notes are on the crystal's structure and ground state.", "The magnetic orders were compared without spin–orbit coupling, which is strong on Ru, and can change which is lowest.", "r²SCAN can choose the wrong magnetic order, or give one to a crystal that really has none."], "caution": "The crystal's structure or ground state is in some doubt; see the notes after the results.", "values": {"sites": {"Ru": {"isomer_shift_mm_per_s": -0.35, "quadrupole_coupling_mm_per_s": 1.86, "Vzz_1e21_V_per_m2": 24.0, "asymmetry": 0.14, "Vzz_axis": "along b", "contact_hyperfine_field_T": null}}}, "structure": {"cell": {"a": 6.349, "b": 9.665, "c": 5.32, "beta": 92.32}, "sites": [["Tl", "2a", 0, 0, 0], ["Ag", "2b", 0, 0.7053, 0.5], ["Ru", "2b", 0, 0.3403, 0.5], ["F", "4c", 0.1394, 0.4862, 0.6859], ["F", "4c", 0.1496, 0.199, 0.6885], ["F", "4c", 0.2328, 0.3327, 0.272]], "relaxed_in": "r²SCAN", "starting_structure": "a calculated one from the Alexandria database"}, "ground_state": {"method": "r²SCAN", "program": "dft", "energy_above_hull_meV_per_atom": 29, "magnetic_order": "antiferromagnetic"}, "notes_on_the_results": {"notes": ["At Ru the calculation gives a contact hyperfine field of size 42.0 T.", "By Löwdin's projections, Ru's d orbitals hold 5.86 electrons, and dxy + dx²−y² − (dxz + dyz)/2 − dz² is +0.68, with z along the axis of Vzz. These counts move charge from anions to cations, so they compare only between sites with like neighbours, and to about 0.03 electron. A positive imbalance makes Vzz more positive, but uneven p orbitals, which aren't counted, often outweigh it.", "The remaining notes are on the crystal's structure and ground state.", "The crystal's relaxation began in space group P312 with 9 atoms in the primitive cell, and didn't keep that symmetry.", "Without a U, the gap in r²SCAN of a compound with moments on an open d shell can be several times too narrow."]}, "run_times": {"this_property": ["r²SCAN single point with electric field gradients (18 atoms, 144 k-points, spin-polarised): 31 s on 16 vCPUs (AMD EPYC).", "r²SCAN single point (18 atoms, 144 k-points, spin-polarised): 75 s on 16 vCPUs (Intel Xeon).", "Together these used 28 vCPU-minutes."]}}